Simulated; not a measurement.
{"formula": "Zr4GeC2Sb", "space_group": "P-6m2", "property": "orbital make-up of the electronic states", "method": {"name": "r²SCAN, with Löwdin's projections of the states", "program": "our DFT code", "known_error": "In our tests on 61 crystals, our DFT code and VASP agreed within 0.05 eV on a centre and 1 point on a share nine times in ten, but another choice of orbitals often changes a share by 10 to 60% of itself, and typically moves a centre by 0.1 eV, or by 0.3 for an early metal's d and 0.7 for a metal's p."}, "notes": ["Our DFT code projects the states on free atoms' orbitals, made orthogonal by Löwdin's method, and our own script averages over energy, so counts and shares are approximate.", "A shell's centre is the mean energy of the middle 80% of its filled states, over all its element's atoms, and its marks are the means around their 10% and 90% points. Its count includes its share of the bonds, so a formally empty shell has one too.", "Energies are from the Fermi level, and states are counted down to −17 eV. A shell may have gaps between its marks, so its centre is a mean and needn't be a level. Weight in a distant band can pull a mark far out, and the centre too.", "Densities of states are of both spins, and are converged to about 5%, except beside narrow peaks and in dips. Those at the Fermi level are averaged over about 0.1 eV, so beside a steep edge they take in its tail.", "The rest of the states lies in shells that aren't named, such as most elements' outer s, or in no orbital, as between the atoms. Most metals' empty p shells aren't projected on, so their neighbours' counts and shares take in part of that weight.", "These states are calculated without spin–orbit coupling, which would split Sb 5p."], "structure": {"cell": {"a": 3.395, "c": 13.836}, "sites": [["Zr", "2g", 0, 0, 0.3344], ["Zr", "2h", "1/3", "2/3", 0.1534], ["Ge", "1a", 0, 0, 0], ["C", "2i", "2/3", "1/3", 0.2439], ["Sb", "1d", "1/3", "2/3", 0.5]], "relaxed_in": "r²SCAN", "starting_structure": "a calculated one from the Open Quantum Materials Database"}, "values": {"filled_shells": {"Zr 4d": {"electrons_per_atom": 3.0, "centre_eV": null, "lower_mark_eV": null, "upper_mark_eV": -0.6}, "Ge 4s": {"electrons_per_atom": 1.5, "centre_eV": -8.57, "lower_mark_eV": -9.8, "upper_mark_eV": -5.7}, "Ge 4p": {"electrons_per_atom": 2.8, "centre_eV": -2.58, "lower_mark_eV": -5.3, "upper_mark_eV": -1.1}, "C 2p": {"electrons_per_atom": 3.3, "centre_eV": -3.37, "lower_mark_eV": -4.7, "upper_mark_eV": -2.5}, "Sb 5s": {"electrons_per_atom": 1.6, "centre_eV": -10.04, "lower_mark_eV": -11.8, "upper_mark_eV": -6.2}, "Sb 5p": {"electrons_per_atom": 3.5, "centre_eV": -3.58, "lower_mark_eV": null, "upper_mark_eV": -1.0}}, "states_at_the_fermi_level_per_eV_per_atom": 0.48, "mean_states_per_eV_per_atom_in_ranges_from_the_fermi_level": {"−1.5 to 0 eV": 0.33, "−0.3 to 0 eV": 0.39, "0 to 0.3 eV": 0.5, "0 to 1.5 eV": 0.46}, "shares_at_the_fermi_level_percent": {"Zr 4d": 63, "Sb 5p": 18, "Ge 4p": 9, "C 2p": 5, "Sb 5s": 1, "Ge 4s": 1, "the rest": 4}, "states_at_the_fermi_level_per_eV_per_atom_of_its_element": {"Zr 4d": 0.6, "Ge 4s": 0.021, "Ge 4p": 0.35, "C 2p": 0.088, "Sb 5s": 0.029, "Sb 5p": 0.68}}, "ground_state": {"method": "r²SCAN", "program": "our DFT code", "energy_above_hull_meV_per_atom": 41, "magnetic_order": "none"}, "notes_on_the_results": {"notes": ["Part of Zr 4d lies far down, among the s bands, which pull its lower mark down to −8.0 eV, and can pull its centre too, which comes out at −2.89 eV, so neither is given as a value.", "Part of Sb 5p lies far down, among the s bands, which pull its lower mark down to −6.3 eV, so that isn't given as a value.", "Within 1.5 eV of the Fermi level the density of states, per eV and atom and averaged over about 0.1 eV, is highest (0.52) at +1.20 eV. Within 1.5 eV of the Fermi level it is lowest (0.24) at −1.00 eV."]}, "run_times": {"this_property": ["Our DFT code, r²SCAN single point with density of states (8 atoms, 432 k-points, 2,420-point k-mesh for the density of states): 49 s on 4 vCPUs (AMD EPYC)."]}}